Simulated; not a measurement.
{"formula": "MgTiMo(PO4)3", "space_group": "R3c", "property": "orbital make-up of the electronic states", "method": {"name": "r²SCAN+U (U = 1.4 eV on Ti and 2.7 eV on Mo), with Löwdin's projections of the states", "program": "our DFT code", "known_error": "In our tests on eleven compounds of Cr to Ni, VASP's U, which acts on other orbitals than our DFT code's, gave the d states 1 to 9 points more of the valence edge, in one made the lowest empty state another band's, and moved the d states' centre up by up to 0.4 eV and the anion's p down by up to 0.6 in the five where those were compared, while another choice of orbitals often changes a share by 10 to 60% of itself."}, "notes": ["Our DFT code projects the states on free atoms' orbitals, made orthogonal by Löwdin's method, and our own script averages over energy, so counts and shares are approximate.", "A shell's centre is the mean energy of the middle 80% of its filled states, over all its element's atoms, and its marks are the means around their 10% and 90% points. Its count includes its share of the bonds, so a formally empty shell has one too.", "What a shell has below the lowest energy that is counted, as in the 2s bands of N, O and F, is left out, so its count can be short.", "Energies are from the valence-band top, and states are counted down to −12 eV. A shell may have gaps between its marks, so its centre is a mean and needn't be a level. Weight in a distant band can pull a mark far out, and the centre too.", "The U lowers the filled states of the shell that it acts on and raises the empty ones, so these figures depend on its size.", "The shares of the highest filled and the lowest empty state are means over any states that are degenerate with them. Those within 0.3 eV can differ, since a flatter band nearby can outweigh that state.", "The rest of the states lies in shells that aren't named, such as most elements' outer s, or in no orbital, as between the atoms. Most metals' empty p shells aren't projected on, so their neighbours' counts and shares take in part of that weight.", "The remaining notes are on the crystal's structure and ground state.", "The gap in r²SCAN+U may be too narrow, but a U on Mo or W can also open a gap in a crystal that is really a metal.", "r²SCAN+U can choose the wrong magnetic order, or give one to a crystal that really has none."], "caution": "The crystal's structure or ground state is in some doubt; see the notes after the results.", "values": {"filled_shells": {"Ti 3d": {"electrons_per_atom": 1.9, "centre_eV": -5.74, "lower_mark_eV": -9.1, "upper_mark_eV": -3.0}, "Mo 4d": {"electrons_per_atom": 4.0, "centre_eV": -2.97, "lower_mark_eV": -7.9, "upper_mark_eV": -0.1}, "P 3p": {"electrons_per_atom": 1.0, "centre_eV": -7.12, "lower_mark_eV": -8.3, "upper_mark_eV": -4.3}, "O 2p": {"electrons_per_atom": 5.0, "centre_eV": -4.88, "lower_mark_eV": -8.4, "upper_mark_eV": -2.5}}, "shares_within_0.3_eV_of_the_valence_band_top_percent": {"Mo 4d": 59, "O 2p": 34, "P 3p": 2, "Ti 3d": 1, "the rest": 4}, "shares_within_0.3_eV_of_the_conduction_band_bottom_percent": {"Ti 3d": 81, "O 2p": 14, "P 3p": 1, "Mo 4d": 1, "the rest": 4}, "shares_of_the_highest_filled_state_percent": {"Mo 4d": 57, "O 2p": 40, "P 3p": 1, "the rest": 3}, "shares_of_the_lowest_empty_state_percent": {"Ti 3d": 81, "O 2p": 12, "Mo 4d": 1, "P 3p": 1, "the rest": 5}, "other_spins_edge_below_the_valence_band_top_eV": 1.89, "other_spins_edge_above_the_conduction_band_bottom_eV": 0.05, "top_and_bottom_have_opposite_spins": false}, "structure": {"cell": {"a": 8.663, "c": 20.751}, "sites": [["Mg", "6a", 0, 0, -0.0015], ["Ti", "6a", 0, 0, 0.1441], ["Mo", "6a", 0, 0, 0.3573], ["P", "18b", 0.0084, 0.3013, 0.2489], ["O", "18b", 0.0111, 0.1877, 0.9246], ["O", "18b", 0.0246, 0.2152, 0.3088], ["O", "18b", 0.1434, 0.4782, 0.8555], ["O", "18b", 0.1736, 0.4886, 0.2389]], "relaxed_in": "r²SCAN+U (U = 1.4 eV on Ti and 2.7 eV on Mo)", "starting_structure": "a calculated one from the Materials Project"}, "ground_state": {"method": "r²SCAN+U", "program": "our DFT code", "energy_above_hull_meV_per_atom": 34, "magnetic_order": "ferromagnetic", "kind_of_order_is_decided_in_this_method": false}, "notes_on_the_results": {"notes": ["The remaining notes are on the crystal's structure and ground state.", "The magnetic order is undecided, since the lowest states are too close to rank with confidence.", "The gap depends on the order: in r²SCAN+U and on the same k-points, another state, with opposed spins and no net moment, has a gap that is 0.17 eV wider."]}, "run_times": {"this_property": ["Our DFT code, r²SCAN+U single point with density of states (36 atoms, 4×4×4 k-mesh, 8×8×8 k-mesh for the density of states, spin-polarised): 2.6 min on 16 vCPUs (AMD EPYC)."]}}